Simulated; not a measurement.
{"material": "amorphous SiO₂/largely crystalline HfO₂ with an oxide layer of 50% Dy and 50% Mg", "family": "dipole layers between amorphous silica and largely crystalline hafnia", "design": {"dopant": "Mg", "codopant": "Dy", "share": 50}, "added_cations_1e14_per_cm2": {"Dy": 3.63, "Mg": 3.63}, "method": "Learned potentials made this structure. NEP89 quenched the two films, and PET-MAD relaxed them, and then, with every mass set to 25 u, melted the middle of the stack at 5000 K, held it at 3200 K for 4.5 ps, cooled it to 1400 K in 9 ps and then to 100 K, and relaxed it. r²SCAN in our DFT code at 500 eV (PAW, Γ point, dipole correction) then relaxed it for up to 12 steps, towards 0.12 eV/Å. Atoms tagged 0 stayed where the potentials put them, and those tagged 2 moved as one body. The undoped stacks' and crystalline oxides' values were calculated beforehand in our DFT code, with the same PAW files. A threshold shift is the vacuum step of a blank, which is the same stack with a layer of HfO₂, less this stack's. The learned potential is poor for open 4f shells, so it melted Y in place of Dy, and only the DFT relaxation tells the two apart. There Dy is trivalent, with its 4f electrons held in the core, so their levels are left out of the gap.", "check_against_measurements": "This method missed its check: for six elements, differences between mean shifts were 0.32 V off, where 0.25 was allowed and predicting no change gives 0.44. That supports a large change's direction, and not its size. The other quantities are unchecked. Measured with Dy alone, in other stacks: about −0.25 V from a 1 nm cap, of which an unknown share reached the interface (Van Elshocht et al., Journal of Vacuum Science and Technology B 27, 209, 2009).", "limits": "There is no silicon channel, gate metal or fixed charge, and the layer was put at the interface by hand. The potentials have no explicit long-range electrostatics. PET-MAD's energies favour large dipoles more than r²SCAN's do, so it probably exaggerates differences between layers. The slab's free faces can set its gap. The melt's height is fixed by an assumed volume for each oxide, which the added thickness mostly repeats.", "note": "This is one small glass. Its step scatters from glass to glass by 0.6 to 1.2 V, depending on the layer, so only the mean of many is a prediction. A state's shares are as our DFT code divides it among the atoms, and another division would give other shares.", "caution": "Some of these results are doubtful; see the notes after them.", "zero_of_the_shifts": "The blank only adds HfO₂ to HfO₂, which should shift nothing, yet its vacuum step lies 0.26 ± 0.05 V from that of the stack with no layer, for an unknown cause. So the zero of these shifts is unsure by about that much, and those from the blank were mostly more negative than the measured ones.", "threshold_shift_of_all_cells_V": {"mean": -0.388, "standard_error": 0.078, "cells": 128, "mean_from_the_stack_with_no_layer": -0.124}, "r2SCAN": {"vacuum_step_hafnia_less_silica_eV": -0.804, "slab_gap_eV": 3.995, "highest_filled_state_shares": {"O": 0.95, "Si": 0.0, "Hf": 0.05, "Dy": 0.0, "Mg": 0.0}, "lowest_empty_state_shares": {"O": 0.47, "Si": 0.02, "Hf": 0.47, "Dy": 0.02, "Mg": 0.02}, "threshold_shift_V": -0.162, "largest_force_left_eV_per_angstrom": 0.086, "dopants": {"Dy": {"effective_coordination_number": 5.27, "oxygen_bond_angstrom": 2.283, "share_of_its_oxygens_on_Si": 0.88, "share_of_its_oxygens_on_Hf": 0.24}, "Mg": {"effective_coordination_number": 4.53, "oxygen_bond_angstrom": 2.049, "share_of_its_oxygens_on_Si": 0.62, "share_of_its_oxygens_on_Hf": 0.69}}, "Si_O_Si_bridges": 37, "oxygens_on_one_Si": 23, "O_O_bonds": 0}, "HSE06_on_that_structure": {"vacuum_step_hafnia_less_silica_eV": -0.858, "slab_gap_eV": 5.042}, "structure_from_the_learned_potentials": {"cell_angstrom": [10.5, 10.5, 29.0], "elements": "O Si Si Si O O O Si O O O O O O O Si O O Si Si O O Si O O Si O O Si O Si O Si O Si O O O Si O O O O O Si Si O O O Si O O O O Si O O Si O O O O O Si O Si O Si Si Si O O O O Hf O O O Hf Hf O Hf O Hf Hf O O Hf O O O O Hf O O O O Hf Hf O O O Hf O O Hf O O O O Hf O Hf Hf O O Hf Hf Hf O O O O O O O O O Hf O O Hf Hf Hf Hf O O O O Hf O O O O Dy Dy Mg O Dy O O O O Mg O Dy O Mg O O Mg O", "tags": "000101011001010100111011011100010111100000010000100101010111101011000101121212111112222212121112122222221121222112121211212212111121221211222111111111111111111111", "positions_angstrom": [[7.743, 0.365, 5.771], [9.655, 6.299, 8.39], [7.18, 1.645, 6.646], [9.807, 8.415, 10.573], [1.966, 5.513, 5.973], [2.898, 3.975, 9.957], [10.245, 7.582, 7.605], [2.142, 9.068, 10.531], [1.685, 0.068, 11.137], [6.762, 8.245, 5.577], [7.498, 1.3, 8.224], [9.922, 9.966, 9.96], [8.402, 5.485, 7.739], [1.847, 6.203, 14.458], [0.429, 5.288, 8.312], [6.182, 9.562, 16.082], [3.124, 0.401, 6.998], [3.268, 7.054, 7.736], [1.244, 7.743, 14.703], [0.028, 2.507, 12.54], [5.252, 3.469, 11.184], [9.973, 4.476, 6.02], [4.149, 4.626, 10.818], [3.469, 8.51, 11.238], [5.882, 6.712, 7.564], [8.207, 4.13, 13.775], [8.713, 8.614, 11.801], [7.138, 10.131, 10.322], [1.796, 0.036, 7.868], [5.55, 1.588, 6.447], [4.544, 6.226, 8.322], [0.877, 8.082, 10.867], [3.195, 3.532, 8.414], [9.258, 7.073, 9.786], [0.756, 2.3, 16.203], [10.292, 1.089, 13.334], [9.35, 3.631, 12.685], [1.057, 1.199, 8.762], [6.973, 10.341, 8.773], [4.412, 6.795, 5.437], [4.245, 4.676, 7.94], [9.366, 8.758, 5.586], [4.045, 2.17, 8.523], [3.691, 5.174, 12.258], [7.913, 9.271, 6.166], [8.308, 4.665, 6.342], [7.144, 5.593, 5.538], [2.264, 9.379, 8.913], [9.058, 4.797, 14.983], [2.872, 6.86, 6.158], [5.365, 10.351, 8.415], [4.682, 5.999, 9.954], [7.734, 9.245, 7.815], [3.681, 1.925, 17.564], [6.051, 6.814, 5.952], [10.441, 2.058, 10.951], [7.751, 3.126, 6.316], [7.314, 9.487, 11.796], [6.066, 2.7, 17.651], [3.347, 9.404, 17.944], [1.483, 8.999, 13.748], [1.903, 3.441, 7.402], [10.189, 7.4, 15.078], [0.908, 4.65, 6.879], [1.511, 2.918, 13.074], [4.466, 8.83, 12.518], [0.64, 10.018, 6.896], [0.274, 8.526, 6.405], [4.538, 0.976, 7.565], [0.455, 0.742, 10.208], [1.712, 7.989, 5.768], [6.039, 8.518, 12.072], [8.964, 0.722, 19.009], [2.177, 5.919, 21.741], [4.731, 2.394, 19.407], [10.15, 2.424, 21.535], [0.773, 9.519, 17.85], [2.178, 9.42, 21.744], [1.819, 4.432, 18.097], [4.433, 5.927, 19.522], [6.829, 0.777, 16.205], [6.97, 7.577, 18.071], [3.249, 6.088, 17.622], [3.643, 9.418, 23.142], [6.308, 0.676, 22.04], [7.423, 2.427, 21.742], [4.895, 5.925, 21.557], [6.308, 7.673, 22.04], [0.949, 2.349, 17.89], [4.938, 0.672, 23.514], [3.519, 0.708, 19.74], [7.754, 4.176, 23.558], [10.015, 9.448, 19.432], [7.295, 2.766, 14.011], [7.935, 6.054, 17.068], [7.42, 9.425, 21.745], [1.787, 1.087, 15.848], [3.643, 2.418, 23.142], [8.9, 2.424, 23.122], [10.192, 7.674, 23.489], [7.752, 0.676, 23.557], [10.149, 5.923, 21.535], [3.642, 5.919, 23.139], [4.895, 9.424, 21.558], [3.462, 7.671, 19.66], [10.077, 2.382, 19.49], [2.495, 7.668, 23.558], [9.732, 2.026, 15.907], [2.495, 4.169, 23.557], [4.939, 7.67, 23.515], [1.063, 0.669, 22.023], [6.007, 7.738, 19.861], [1.904, 7.736, 18.176], [1.063, 4.169, 22.02], [0.898, 0.677, 19.881], [2.495, 0.668, 23.563], [7.119, 4.357, 18.083], [8.9, 5.923, 23.122], [3.926, 6.906, 15.66], [3.504, 4.108, 19.314], [10.194, 4.17, 23.49], [6.204, 9.531, 17.824], [10.191, 0.673, 23.49], [4.939, 4.172, 23.516], [4.391, 5.206, 14.928], [4.896, 2.426, 21.559], [6.038, 0.752, 19.816], [2.19, 8.017, 16.052], [4.674, 9.471, 19.473], [0.752, 6.011, 17.628], [2.178, 2.417, 21.744], [2.174, 0.526, 18.172], [1.063, 7.67, 22.02], [8.899, 9.423, 23.122], [4.937, 1.691, 16.015], [7.422, 5.924, 21.743], [8.625, 8.281, 18.754], [6.087, 4.102, 19.88], [7.753, 7.673, 23.557], [6.308, 4.174, 22.041], [10.148, 9.423, 21.535], [0.882, 4.011, 19.822], [0.829, 7.888, 19.872], [8.743, 3.597, 18.745], [2.117, 0.558, 13.654], [8.493, 0.786, 14.62], [2.709, 4.432, 13.826], [5.757, 7.809, 16.175], [5.612, 1.898, 12.608], [1.384, 3.822, 16.012], [4.228, 10.421, 12.791], [4.262, 2.298, 14.287], [5.764, 5.888, 18.1], [5.252, 5.818, 13.218], [4.348, 7.714, 13.725], [8.085, 6.887, 15.021], [7.602, 9.146, 15.302], [0.256, 5.476, 15.685], [7.258, 0.259, 12.784], [7.197, 5.417, 13.434], [7.237, 0.828, 18.207], [4.756, 10.227, 15.595]]}, "structure_after_r2SCAN": {"cell_angstrom": [10.5, 10.5, 29.0], "elements": "O Si Si Si O O O Si O O O O O O O Si O O Si Si O O Si O O Si O O Si O Si O Si O Si O O O Si O O O O O Si Si O O O Si O O O O Si O O Si O O O O O Si O Si O Si Si Si O O O O Hf O O O Hf Hf O Hf O Hf Hf O O Hf O O O O Hf O O O O Hf Hf O O O Hf O O Hf O O O O Hf O Hf Hf O O Hf Hf Hf O O O O O O O O O Hf O O Hf Hf Hf Hf O O O O Hf O O O O Dy Dy Mg O Dy O O O O Mg O Dy O Mg O O Mg O", "tags": "000101011001010100111011011100010111100000010000100101010111101011000101121212111112222212121112122222221121222112121211212212111121221211222111111111111111111111", "positions_angstrom": [[7.743, 0.365, 5.771], [9.655, 6.299, 8.39], [7.18, 1.645, 6.646], [9.812, 8.441, 10.579], [1.966, 5.513, 5.973], [2.865, 3.998, 9.938], [10.245, 7.582, 7.605], [2.132, 9.132, 10.536], [1.671, 0.144, 11.107], [6.762, 8.245, 5.577], [7.498, 1.3, 8.224], [9.906, 9.985, 9.952], [8.402, 5.485, 7.739], [1.856, 6.468, 14.339], [0.429, 5.288, 8.312], [5.977, 9.929, 15.947], [3.124, 0.401, 6.998], [3.268, 7.054, 7.736], [1.222, 8.008, 14.504], [-0.079, 2.574, 12.473], [5.245, 3.549, 11.088], [9.973, 4.476, 6.02], [4.106, 4.676, 10.794], [3.505, 8.611, 11.171], [5.882, 6.712, 7.564], [8.098, 4.292, 13.69], [8.718, 8.663, 11.824], [7.162, 10.154, 10.31], [1.796, 0.036, 7.868], [5.55, 1.588, 6.447], [4.544, 6.226, 8.322], [0.882, 8.127, 10.884], [3.195, 3.532, 8.414], [9.272, 7.091, 9.792], [0.663, 2.659, 15.986], [10.247, 1.162, 13.279], [9.198, 3.655, 12.625], [1.057, 1.199, 8.762], [6.973, 10.341, 8.773], [4.412, 6.795, 5.437], [4.245, 4.676, 7.94], [9.366, 8.758, 5.586], [4.045, 2.17, 8.523], [3.636, 5.213, 12.229], [7.913, 9.271, 6.166], [8.308, 4.665, 6.342], [7.144, 5.593, 5.538], [2.264, 9.379, 8.913], [8.992, 5.063, 14.807], [2.872, 6.86, 6.158], [5.365, 10.351, 8.415], [4.644, 6.047, 9.947], [7.734, 9.245, 7.815], [3.599, 2.353, 17.328], [6.051, 6.814, 5.952], [10.354, 2.102, 10.887], [7.751, 3.126, 6.316], [7.349, 9.59, 11.799], [6.014, 3.101, 17.438], [3.2, 9.791, 17.757], [1.534, 9.226, 13.535], [1.903, 3.441, 7.402], [10.145, 7.67, 14.796], [0.908, 4.65, 6.879], [1.392, 3.045, 12.983], [4.476, 8.971, 12.449], [0.64, 10.018, 6.896], [0.274, 8.526, 6.405], [4.538, 0.976, 7.565], [0.42, 0.778, 10.194], [1.712, 7.989, 5.768], [6.073, 8.636, 12.104], [8.845, 1.15, 18.807], [2.051, 6.348, 21.535], [4.634, 2.806, 19.204], [10.024, 2.853, 21.328], [0.638, 9.912, 17.636], [2.052, 9.848, 21.538], [1.742, 4.776, 17.918], [4.348, 6.337, 19.327], [6.71, 1.095, 16.047], [6.846, 7.992, 17.819], [3.137, 6.444, 17.495], [3.518, 9.847, 22.935], [6.182, 1.104, 21.833], [7.297, 2.855, 21.536], [4.77, 6.353, 21.351], [6.182, 8.102, 21.834], [0.82, 2.761, 17.669], [4.813, 1.101, 23.308], [3.411, 1.135, 19.502], [7.628, 4.604, 23.352], [9.89, 9.87, 19.221], [7.134, 2.966, 13.998], [7.798, 6.474, 16.772], [7.295, 9.854, 21.538], [1.664, 1.402, 15.708], [3.518, 2.847, 22.935], [8.774, 2.852, 22.916], [10.067, 8.103, 23.283], [7.626, 1.105, 23.351], [10.023, 6.352, 21.328], [3.516, 6.347, 22.933], [4.769, 9.853, 21.352], [3.334, 8.068, 19.47], [9.96, 2.794, 19.287], [2.37, 8.097, 23.351], [9.637, 2.413, 15.685], [2.37, 4.597, 23.351], [4.813, 8.099, 23.308], [0.938, 1.098, 21.816], [5.889, 8.131, 19.645], [1.775, 8.125, 17.994], [0.938, 4.597, 21.813], [0.786, 1.094, 19.665], [2.369, 1.097, 23.356], [7.032, 4.765, 17.863], [8.774, 6.351, 22.916], [3.789, 7.113, 15.555], [3.41, 4.5, 19.148], [10.068, 4.599, 23.284], [6.022, 9.945, 17.682], [10.065, 1.102, 23.284], [4.813, 4.601, 23.309], [4.338, 5.371, 14.928], [4.77, 2.854, 21.352], [5.928, 1.18, 19.637], [2.086, 8.33, 15.886], [4.532, 9.864, 19.278], [0.662, 6.334, 17.414], [2.052, 2.846, 21.537], [2.058, 0.921, 17.945], [0.937, 8.098, 21.813], [8.773, 9.852, 22.916], [4.887, 2.15, 15.809], [7.296, 6.353, 21.536], [8.478, 8.749, 18.513], [5.996, 4.521, 19.666], [7.628, 8.102, 23.35], [6.182, 4.603, 21.834], [10.023, 9.852, 21.328], [0.788, 4.404, 19.62], [0.683, 8.296, 19.664], [8.656, 4.046, 18.553], [2.153, 0.797, 13.569], [8.428, 0.994, 14.571], [2.631, 4.524, 13.81], [5.45, 8.241, 16.088], [5.574, 2.012, 12.508], [1.361, 4.14, 15.743], [4.262, 10.57, 12.662], [4.09, 2.552, 14.046], [5.672, 6.288, 17.892], [5.153, 5.931, 13.185], [4.297, 7.855, 13.626], [8.05, 7.169, 14.727], [7.431, 9.388, 15.267], [0.183, 5.776, 15.497], [7.295, 0.41, 12.718], [7.101, 5.57, 13.3], [7.105, 1.199, 18.042], [4.607, 10.685, 15.412]]}, "notes_on_the_results": {"known_limit": "Where our DFT code holds a lanthanide's 4f shell in the core, it uses pslibrary's PAW files with an added f projector. That projector was set by agreement with VASP, so a repeat in VASP isn't wholly independent. "}, "run_times": ["melt and quench of 2 cells with the learned potential PET-MAD, 64 runs (162 atoms): 2,444 to 7,464 s each on 4 vCPUs (AMD EPYC, Intel Xeon).", "r²SCAN relaxation in our DFT code, 128 runs (162 atoms): 111 to 1,557 s each on 16 vCPUs (AMD EPYC, Intel Xeon).", "HSE06 single point in our DFT code, 4 runs (162 atoms): 434 to 1,188 s each on 16 vCPUs (AMD EPYC, Intel Xeon)."]}